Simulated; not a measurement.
{"formula": "Pd9InSb2", "space_group": "P4/mmm", "property": "Mössbauer parameters", "of": {"nucleus": "121Sb"}, "method": {"name": "r²SCAN", "program": "dft", "known_error": "In our tests its isomer shifts missed 16 measured ones by 0.5 mm/s on average, and its quadrupole couplings missed 83 measured ones of various elements, three of them Sb's, by 10% in the median."}, "notes": ["The parameters are for atoms at rest. Velocities are for the γ ray of 37.13 keV. The coupling is eQVzz, for the ground level's tabulated quadrupole moment Q of −543 mb (Stone, IAEA, INDC(NDS)-0833, 2021).", "The isomer shift is against InSb, from the density at the nucleus by a straight line that is fitted to the measured shifts of 16 sites. In our tests that line put InSb itself at +0.47 mm/s, and not at zero. How well it ranks similar crystals hasn't been tested.", "Spin–orbit coupling is left out, which can move the gradients at and beside In and Sb. In our tests it moved some heavy elements' by next to nothing, and Bi's in Bi₂Se₃ by over half."], "caution": "Some of these results are doubtful; see the notes after them.", "structure": {"cell": {"a": 4.015, "c": 12.008}, "sites": [["Pd", "1a", 0, 0, 0], ["Pd", "2e", 0, 0.5, 0.5], ["Pd", "2g", 0, 0, 0.3361], ["Pd", "4i", 0, 0.5, 0.168], ["In", "1c", 0.5, 0.5, 0], ["Sb", "2h", 0.5, 0.5, 0.329]], "relaxed_in": "r²SCAN", "starting_structure": "a calculated one from the Alexandria database"}, "values": {"sites": {"Sb": {"isomer_shift_mm_per_s": 0.53, "quadrupole_coupling_mm_per_s": -0.64, "Vzz_1e21_V_per_m2": 1.45, "asymmetry": 0, "Vzz_axis": "along c"}}}, "ground_state": {"method": "r²SCAN", "program": "dft", "energy_above_hull_meV_per_atom": 21, "magnetic_order": "none"}, "notes_on_the_results": {"notes": ["At Sb, a coarser mesh of k-points changes the quadrupole coupling by 0.09 mm/s.", "By Löwdin's projections, Sb's valence shell holds 1.62 s and 3.09 p electrons, of which the p orbital along the axis of Vzz holds 1.01 electrons, and the two across it 1.04 each on average. These counts move charge from anions to cations, so they compare only between sites with like neighbours, and to about 0.03 electron. In our tests an imbalance of under 0.2 electron followed the gradient poorly. In a few test crystals an s electron was worth about −19 mm/s of shift, and a p electron +1."]}, "run_times": {"this_property": ["r²SCAN single point with electric field gradients (12 atoms, 968 k-points): 14 s on 16 vCPUs (AMD EPYC).", "r²SCAN single point with electric field gradients (12 atoms, 432 k-points): 28 s on 4 vCPUs (AMD EPYC).", "r²SCAN single point (12 atoms, 432 k-points): 30 s on 4 vCPUs (AMD EPYC).", "Together these used 7.6 vCPU-minutes."]}}